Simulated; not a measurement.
{"material": "Al0.75Sc0.25N with Mg on 2.08% of the cation sites and Si on 2.08% of the cation sites, stress-free", "series": ["Al0.75Sc0.25N with 1 Mg on cation sites and 1 X on cation sites, in a cell of 48 formula units, stress-free: the element X changes", "Al0.75Sc0.25N with 1 X on cation sites and 1 Si on cation sites, in a cell of 48 formula units, stress-free: the element X changes", "Al0.75Sc0.25N with n Mg on cation sites and n Si on cation sites, in a cell of 48 formula units, stress-free: the number n changes"], "method": "Plane-wave PAW DFT in our DFT code, with static nuclei, in a neutral periodic cell of 48 formula units, Al34Sc12SiMgN48. Structures were searched with the learned potential PET-MAD, which also proposed the steps, and relaxed on r²SCAN+rVV10's forces at the k-point (¼, ¼, ¼). Values in r²SCAN, PBEsol and LDA are each relaxed again in that functional, on its own lattice, and HSE06's are single points on the r²SCAN+rVV10 structures. Energies, gaps and charges are taken on four k-points that include Γ, after a search for lower electronic states, which also tries spin in the main method, and in the others if the gap is narrow. A gap is between the last filled and the first empty level there, a defect's included. The smooth cutoff is centred at 570 eV, or 510 eV in HSE06. The cell's size and c/a are free, and it keeps its hexagonal or cubic shape. The cations are in one fixed quasi-random arrangement. Coordinations are Hoppe's effective ones, with their weighted bond lengths. The layered structure is the wurtzite's own cell, relaxed with each column's mean buckling held at zero, so it needn't be a minimum. Rock salt and zinc blende have a quasi-random arrangement of their own. Two cells' levels are lined up by the mean electrostatic potential at their N atoms. There is no vibrational, surface or interface energy.", "known_errors": ["The checks against measurements give mean differences, for r²SCAN+rVV10 unless another method is named. Our marks were set beforehand. A value's is in brackets, and changes between compositions or stresses have to be within 50% of their size, with 80% going the right way.", "The lattice constant a, against AlScN and GaScN films: 0.8% off on 13 values (mark 1%); the changes are 31% off; 9 of 9 go the right way. This met our marks.", "The ratio c/a, against AlScN, AlBN, GaScN and ZnMgO films: 0.9% off on 20 values (mark 1.5%); the changes are 33% off; 12 of 12 go the right way. This met our marks.", "The HSE06 gap, against AlScN, AlBN, AlYN and ZnMgO films: 12% off on 13 values (mark 10%); the changes are 39% off; 7 of 8 go the right way. This missed our marks.", "The dopant's share past which rock salt is lower than wurtzite, against where it first appears in films: 33% off on 4 values (mark 25%). This missed our marks. It's 49% against 35 to 40% in AlScN, 37% against 58% in ZnMgO, and 19% against 30% in AlCrN.", "Other dopants weren't checked, nor the effects of vacancies or strain.", "VASP's r²SCAN+rVV10 differs by 1% on 7 energies (of 339 meV per formula unit on average).", "In undoped crystals, on 33 energies (of 350 meV per formula unit on average), the differences from the RPA are 3% for r²SCAN+rVV10, 5% for r²SCAN, 9% for PBEsol, 6% for LDA and 4% for HSE06.", "A doped cell's stress-free phases are searched twice, the second time harder. So a lower form may remain.", "Another quasi-random arrangement of the dopants changed 36 energies between phases by 5% on average, and 27 meV per formula unit at most."], "energy_over_the_wurtzite_phase_meV_per_formula_unit": {"layered hexagonal (held flat)": {"r²SCAN+rVV10": 114.0, "r²SCAN": 124.8, "PBEsol": 76.5, "LDA": 67.6, "HSE06": 112.4, "methods_agree_on_the_sign": "yes"}, "rock salt": {"r²SCAN+rVV10": 162.6, "r²SCAN": 207.3, "PBEsol": 79.3, "LDA": 57.6, "HSE06": 166.1, "methods_agree_on_the_sign": "yes"}, "zinc blende": {"r²SCAN+rVV10": 102.2, "r²SCAN": 101.4, "PBEsol": 95.6, "LDA": 98.7, "HSE06": 106.0, "methods_agree_on_the_sign": "yes"}}, "lowest_of_these": {"r²SCAN+rVV10": "wurtzite", "r²SCAN": "wurtzite", "PBEsol": "wurtzite", "LDA": "wurtzite", "HSE06": "wurtzite"}, "changes": {"from": "AlN with Sc on 25% of the cation sites, stress-free", "the layered hexagonal (held flat) phase's energy over the wurtzite phase's, in meV per formula unit": {"r²SCAN+rVV10": 2.4, "r²SCAN": 2.5, "PBEsol": 1.7, "LDA": 1.2, "HSE06": 2.7, "methods_agree_on_the_sign": "too close to tell"}, "the rock salt phase's energy over the wurtzite phase's, in meV per formula unit": {"r²SCAN+rVV10": 4.9, "r²SCAN": 4.9, "PBEsol": 4.8, "LDA": 4.2, "HSE06": 5.8, "methods_agree_on_the_sign": "yes"}, "the zinc blende phase's energy over the wurtzite phase's, in meV per formula unit": {"r²SCAN+rVV10": 2.4, "r²SCAN": 2.5, "PBEsol": 2.2, "LDA": 2.2, "HSE06": 2.3, "methods_agree_on_the_sign": "yes"}, "the wurtzite phase's gap, in eV": {"r²SCAN+rVV10": -0.04, "r²SCAN": -0.05, "PBEsol": -0.02, "LDA": -0.02, "HSE06": -0.04, "methods_agree_on_the_sign": "too close to tell"}, "the wurtzite phase's last filled and first empty levels, in eV": {"HSE06": [0.1, 0.06]}}, "phases": {"wurtzite": {"search": "PET-MAD relaxed 51 starts, of which 51 kept this phase, and r²SCAN+rVV10 refined 2.", "r²SCAN+rVV10": {"a_A": 3.219, "c_A": 5.008, "c_over_a": 1.556, "mean_u": 0.3903, "least_and_most_buckling_of_a_column_A": [0.34, 0.63], "volume_per_cation_site_A3": 22.47, "by_element": {"Al": {"coordination": 4.0, "bond_A": 1.901, "bader_charge_e": 2.5}, "Sc": {"coordination": 4.0, "bond_A": 2.072, "bader_charge_e": 1.88}, "Mg": {"coordination": 4.0, "bond_A": 2.054, "bader_charge_e": 1.69}, "Si": {"coordination": 4.0, "bond_A": 1.79, "bader_charge_e": 3.13}, "N": {"coordination": 3.8, "bond_A": 1.927, "bader_charge_e": -2.34}}}, "r²SCAN": {"a_A": 3.222, "c_A": 5.02}, "PBEsol": {"a_A": 3.225, "c_A": 5.001}, "LDA": {"a_A": 3.201, "c_A": 4.953}, "gap_eV": {"r²SCAN+rVV10": 3.89, "r²SCAN": 3.92, "PBEsol": 3.41, "LDA": 3.38, "HSE06": 4.77}}, "layered hexagonal (held flat)": {"r²SCAN+rVV10": {"a_A": 3.397, "c_A": 4.243, "c_over_a": 1.249, "mean_u": 0.5, "least_and_most_buckling_of_a_column_A": [0.0, 0.0], "volume_per_cation_site_A3": 21.2, "by_element": {"Al": {"coordination": 4.6, "bond_A": 1.969, "bader_charge_e": 2.52}, "Sc": {"coordination": 4.9, "bond_A": 2.102, "bader_charge_e": 1.88}, "Mg": {"coordination": 4.6, "bond_A": 2.073, "bader_charge_e": 1.7}, "Si": {"coordination": 4.4, "bond_A": 1.847, "bader_charge_e": 3.14}, "N": {"coordination": 4.6, "bond_A": 1.994, "bader_charge_e": -2.35}}}, "r²SCAN": {"a_A": 3.401, "c_A": 4.249}, "PBEsol": {"a_A": 3.404, "c_A": 4.235}, "LDA": {"a_A": 3.378, "c_A": 4.195}, "gap_eV": {"r²SCAN+rVV10": 2.29, "r²SCAN": 2.31, "PBEsol": 1.88, "LDA": 1.83, "HSE06": 3.16}, "last_filled_and_first_empty_levels'_shifts_from_the_wurtzite_phase_eV": {"HSE06": [1.22, -0.4]}}, "rock salt": {"search": "PET-MAD relaxed 51 starts, of which 51 kept this phase, and r²SCAN+rVV10 refined 2.", "r²SCAN+rVV10": {"a_A": 4.171, "volume_per_cation_site_A3": 18.14, "by_element": {"Al": {"coordination": 5.9, "bond_A": 2.055, "bader_charge_e": 2.53}, "Sc": {"coordination": 5.9, "bond_A": 2.152, "bader_charge_e": 1.89}, "Mg": {"coordination": 5.8, "bond_A": 2.134, "bader_charge_e": 1.71}, "Si": {"coordination": 6.0, "bond_A": 1.962, "bader_charge_e": 3.1}, "N": {"coordination": 5.8, "bond_A": 2.074, "bader_charge_e": -2.36}}}, "r²SCAN": {"a_A": 4.177}, "PBEsol": {"a_A": 4.173}, "LDA": {"a_A": 4.138}, "gap_eV": {"r²SCAN+rVV10": 2.18, "r²SCAN": 2.2, "PBEsol": 1.69, "LDA": 1.63, "HSE06": 3.01}, "last_filled_and_first_empty_levels'_shifts_from_the_wurtzite_phase_eV": {"HSE06": [1.02, -0.74]}}, "zinc blende": {"search": "PET-MAD relaxed 51 starts, of which 51 kept this phase, and r²SCAN+rVV10 refined 2.", "r²SCAN+rVV10": {"a_A": 4.492, "volume_per_cation_site_A3": 22.66, "by_element": {"Al": {"coordination": 4.0, "bond_A": 1.906, "bader_charge_e": 2.48}, "Sc": {"coordination": 4.0, "bond_A": 2.064, "bader_charge_e": 1.86}, "Mg": {"coordination": 4.0, "bond_A": 2.048, "bader_charge_e": 1.68}, "Si": {"coordination": 4.0, "bond_A": 1.787, "bader_charge_e": 3.12}, "N": {"coordination": 3.8, "bond_A": 1.931, "bader_charge_e": -2.33}}}, "r²SCAN": {"a_A": 4.498}, "PBEsol": {"a_A": 4.496}, "LDA": {"a_A": 4.46}, "gap_eV": {"r²SCAN+rVV10": 3.08, "r²SCAN": 3.11, "PBEsol": 2.6, "LDA": 2.61, "HSE06": 3.82}, "last_filled_and_first_empty_levels'_shifts_from_the_wurtzite_phase_eV": {"HSE06": [0.08, -0.87]}}}, "r²SCAN+rVV10_structure_of_the_wurtzite_phase": {"cell_A": [[9.657, 0.0, 0.0], [0.0, 11.151, 0.0], [0.0, 0.0, 10.016]], "fractional_positions": {"Al": "0.9986 0.0042 0.0014; 0.1621 0.2508 0.0033; 0.9989 0.1637 0.2510; 0.1604 0.4098 0.2476; 0.9929 0.0017 0.5019; 0.1539 0.2532 0.5008; 0.9960 0.1695 0.7532; 0.1581 0.4129 0.7541; 0.0008 0.4974 0.9967; 0.1570 0.9200 0.2573; 0.9942 0.4982 0.5049; 0.1548 0.7525 0.5080; 0.9890 0.6647 0.7479; 0.1581 0.9207 0.7476; 0.3309 0.1731 0.2629; 0.5041 0.4109 0.2572; 0.5091 0.2491 0.4989; 0.3323 0.4957 0.0071; 0.5027 0.7481 0.9974; 0.5080 0.9212 0.2584; 0.5109 0.7504 0.5055; 0.5055 0.9126 0.7457; 0.8365 0.2473 0.9990; 0.6702 0.1626 0.2583; 0.6752 0.9980 0.5042; 0.8348 0.2513 0.5032; 0.6741 0.1660 0.7480; 0.6649 0.5025 0.9955; 0.8365 0.7496 0.0003; 0.8363 0.9194 0.2534; 0.6787 0.5016 0.5047; 0.8356 0.7501 0.5042; 0.6785 0.6708 0.7550; 0.8395 0.9163 0.7493", "Sc": "0.1559 0.7519 0.9896; 0.3309 0.9985 0.0083; 0.5031 0.2537 0.0028; 0.3327 0.9944 0.4826; 0.3284 0.1637 0.7360; 0.5032 0.4187 0.7380; 0.3314 0.6741 0.2428; 0.3260 0.4974 0.4836; 0.3322 0.6689 0.7420; 0.6733 0.9950 0.9945; 0.8358 0.4125 0.2458; 0.6695 0.6706 0.2426", "Mg": "0.0012 0.6679 0.2531", "Si": "0.8373 0.4167 0.7545", "N": "0.9991 0.0037 0.1927; 0.1643 0.2452 0.1950; 0.9948 0.1653 0.4426; 0.1436 0.4105 0.4364; 0.9959 0.0079 0.6912; 0.1466 0.2558 0.6890; 0.9990 0.1693 0.9429; 0.1662 0.4149 0.9440; 0.0102 0.4944 0.1807; 0.1649 0.7672 0.1909; 0.9975 0.6616 0.4618; 0.1447 0.9118 0.4453; 0.9894 0.4926 0.7003; 0.1469 0.7560 0.7021; 0.9820 0.6541 0.9352; 0.1549 0.9295 0.9342; 0.3330 0.0045 0.2284; 0.5025 0.2453 0.2137; 0.3300 0.1844 0.4557; 0.5195 0.4144 0.4517; 0.3333 0.9816 0.6928; 0.5152 0.2421 0.6883; 0.3233 0.1733 0.9444; 0.4990 0.4287 0.9427; 0.3336 0.4829 0.2049; 0.5013 0.7686 0.1844; 0.3324 0.6847 0.4610; 0.5213 0.9102 0.4460; 0.3141 0.4916 0.6884; 0.5199 0.7496 0.6933; 0.3412 0.6584 0.9567; 0.4990 0.9053 0.9327; 0.6689 0.0026 0.2034; 0.8329 0.2353 0.1877; 0.6737 0.1639 0.4494; 0.8341 0.4144 0.4527; 0.6734 0.0003 0.6974; 0.8344 0.2623 0.6971; 0.6796 0.1714 0.9340; 0.8327 0.4135 0.9341; 0.6555 0.4918 0.1822; 0.8366 0.7647 0.1856; 0.6718 0.6637 0.4523; 0.8350 0.9151 0.4454; 0.6957 0.5037 0.6983; 0.8338 0.7541 0.6938; 0.6700 0.6673 0.9468; 0.8507 0.9095 0.9367"}}, "run_times": ["one phase's search with PET-MAD, and its r²SCAN+rVV10 relaxations in our DFT code, 6 runs (96 atoms): 86 to 294 s each on 8 vCPUs (AMD EPYC 9755, Intel Xeon).", "one route's r²SCAN+rVV10 relaxations and elastic bands in our DFT code, with starts and steps from PET-MAD (96 atoms): 520 s on 8 vCPUs (AMD EPYC 9755).", "r²SCAN+rVV10 single points in our DFT code, with a search for lower electronic states and Bader charges (96 atoms): 605 s on 8 vCPUs (AMD EPYC 9755).", "the phases, bands and saddle relaxed again in r²SCAN, in our DFT code, with steps from PET-MAD (96 atoms): 469 s on 8 vCPUs (AMD EPYC 9755).", "r²SCAN single points in our DFT code, with a search for lower electronic states (96 atoms): 381 s on 8 vCPUs (Intel Xeon 6975P-C).", "the phases, bands and saddle relaxed again in PBEsol, in our DFT code, with steps from PET-MAD (96 atoms): 310 s on 8 vCPUs (AMD EPYC 9755).", "PBEsol single points in our DFT code, with a search for lower electronic states (96 atoms): 93 s on 8 vCPUs (AMD EPYC 9755).", "the phases, bands and saddle relaxed again in LDA, in our DFT code, with steps from PET-MAD (96 atoms): 325 s on 8 vCPUs (AMD EPYC 9755).", "LDA single points in our DFT code, with a search for lower electronic states (96 atoms): 65 s on 8 vCPUs (AMD EPYC 9755).", "HSE06 single points in our DFT code, with a search for lower electronic states (96 atoms): 47 s on one H100."]}